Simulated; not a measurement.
{"formula": "C2H5N9O", "space_group": "P2_1/c", "property": "Bader charges", "method": {"name": "r²SCAN+rVV10, with Bader's analysis of the density", "program": "our DFT code", "known_error": "In our tests on over 100 crystals, our DFT code's and VASP's mean charges of an element differed by 0.01 e in the median, and by about 0.3 e at most, in perchlorates, where our DFT code's match a calculation with all the electrons."}, "notes": ["Sites are numbered by element in the order of the structure's list, and are given only where an element's atoms differ by 0.05 e or more.", "A Bader charge is not an oxidation state: in a salt it's usually smaller, and in an alloy it also counts how the atoms share the space.", "Our own script averages the atoms' charges, and gives any maximum of the density on a bond between two like atoms of a non-metal or metalloid to those atoms.", "The remaining notes are on the crystal's structure and ground state.", "In a crystal of molecules, the gap in r²SCAN+rVV10 was typically 35 to 45% narrower than by G₀W₀ in our tests."], "structure": {"cell": {"a": 9.255, "b": 10.466, "c": 6.559, "beta": 90.31}, "sites": [["C", "4e", 0.1594, 0.1317, 0.4359], ["C", "4e", 0.3307, 0.5236, 0.8289], ["H", "4e", 0.1235, 0.561, 0.9372], ["H", "4e", 0.1368, 0.6413, 0.3759], ["H", "4e", 0.2851, 0.5689, 0.3211], ["H", "4e", 0.3136, 0.7324, 0.8007], ["H", "4e", 0.3432, 0.2502, 0.3563], ["O", "4e", 0.2265, 0.6456, 0.2981], ["N", "4e", 0.0305, 0.1664, 0.5048], ["N", "4e", 0.0337, 0.2049, 1.0128], ["N", "4e", 0.1562, 0.1603, 0.955], ["N", "4e", 0.1982, 0.0093, 0.3995], ["N", "4e", 0.2382, 0.2376, 0.406], ["N", "4e", 0.3722, 0.6437, 0.7903], ["N", "4e", 0.4383, 0.056, 0.2877], ["N", "4e", 0.454, 0.0198, 0.7773], ["N", "4e", 0.4914, 0.1382, 0.7767]], "relaxed_in": "r²SCAN+rVV10", "starting_structure": "a measured one from the Crystallography Open Database"}, "values": {"mean_charges_e": {"C": 1.65, "H": 0.6, "O": -1.26, "N": -0.56}, "charges_of_unlike_sites_e": {"H1": 0.55, "H2": 0.63, "H3": 0.63, "H4": 0.6, "H5": 0.57, "N1": -0.73, "N2": -0.12, "N3": -0.07, "N4": -1.39, "N5": -0.88, "N6": -0.87, "N7": -0.7, "N8": -0.13, "N9": -0.11}, "mean_basin_volumes_Å3": {"C": 5.0, "H": 2.0, "O": 19.3, "N": 13.1}}, "ground_state": {"method": "r²SCAN+rVV10", "program": "our DFT code", "energy_above_hull_meV_per_atom": 263, "magnetic_order": "none"}, "notes_on_the_results": {"notes": ["The remaining notes are on the crystal's structure and ground state.", "Its volume ends 5% smaller than in the measured structure from which it began. The calculation leaves out thermal and zero-point expansion."]}, "run_times": {"this_property": ["Our DFT code, r²SCAN+rVV10 single point with Bader charges (68 atoms, 60 k-points): 65 s on 16 vCPUs (Intel Xeon)."]}}